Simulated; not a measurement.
{"formula": "ZrRh5Si", "space_group": "P4/mmm", "property": "plasma frequency and Fermi velocity", "method": {"name": "r²SCAN", "program": "The DFT code and BoltzTraP2 26.3.1", "known_error": "In our tests on 28 metals, its plasma frequencies missed the measured ones by 13% in the median and were mostly too high, most of all in the magnets Fe and FeSn, at 1.7 and 2.6 times the measured."}, "notes": ["BoltzTraP2 interpolated the bands from 450 irreducible k-points. The sums over the Fermi surface are at 300 K, without spin–orbit coupling. The plasma frequency is Drude's, unscreened. All electrons are taken to have one mean free path λ, which isn't calculated. Correlations that make electrons heavier are left out."], "values": {"plasma_frequency_eV": 4.9, "rms_fermi_velocity_1e5_m_per_s": 4.72, "resistivity_times_mean_free_path_1e-16_ohm_m2": 10.5, "lowest_plasma_frequency_eV": 4.55, "highest_plasma_frequency_eV": 5.06, "resistivity_times_mean_free_path_along_best_axis_1e-16_ohm_m2": 9.96, "resistivity_times_mean_free_path_along_worst_axis_1e-16_ohm_m2": 11.9}, "structure": {"cell": {"a": 3.971, "c": 6.619}, "sites": [["Zr", "1a", 0, 0, 0], ["Rh", "1c", 0.5, 0.5, 0], ["Rh", "4i", 0, 0.5, 0.2936], ["Si", "1d", 0.5, 0.5, 0.5]], "relaxed_in": "r²SCAN", "starting_structure": "a calculated one from the Alexandria database"}, "ground_state": {"method": "r²SCAN", "program": "dft", "energy_above_hull_meV_per_atom": 62, "magnetic_order": "none"}, "notes_on_the_results": {"notes": ["The plasma frequency is 5.06 eV in the ab plane and 4.55 along c, with a root mean square of 4.90. On their own k-mesh, these sums have 0.62 states per eV and atom at the Fermi level.", "The resistivity times λ is 9.96 × 10⁻¹⁶ Ω m² in the ab plane and 11.9 along c, with a harmonic mean of 10.5."]}, "run_times": {"this_property": ["r²SCAN single point with band energies, 2 runs (7 atoms, 392 k-points): 13 s (bands at 192 k-points) and 15 s (bands at 84 k-points) on 4 vCPUs.", "r²SCAN single point with band energies, 3 runs (7 atoms, 392 k-points): from 8 s to 8 s (both of those: bands at 320 k-points) on 16 vCPUs (AMD EPYC), summing to 24 s.", "BoltzTraP2, band interpolation and Boltzmann transport, 3 runs (7 atoms, 9 bands): from 7 s (192 irreducible k-points) to 9 s (450 irreducible k-points) on 4 vCPUs (AMD EPYC), summing to 24 s.", "Together these used 9.9 vCPU-minutes."]}}